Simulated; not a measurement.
{"formula": "Rb2TaNiSe4", "space_group": "Fddd", "property": "Bader charges", "method": {"name": "r²SCAN+rVV10, with Bader's analysis of the density", "program": "our DFT code", "known_error": "In our tests on over 100 crystals, our DFT code's and VASP's mean charges of an element differed by 0.01 e in the median, and by about 0.3 e at most, in perchlorates, where our DFT code's match a calculation with all the electrons."}, "notes": ["A Bader charge is not an oxidation state: in a salt it's usually smaller, and in an alloy it also counts how the atoms share the space.", "Our own script averages the atoms' charges, and gives any maximum of the density on a bond between two like atoms of a non-metal or metalloid to those atoms.", "The values leave out spin–orbit coupling.", "The remaining notes are on the crystal's structure and ground state.", "r²SCAN's large moments can open a gap in a chalcogenide or pnictide of Fe, Co or Ni that is really a metal, as FeSe is, though a real gap may also be over twice as wide.", "r²SCAN+rVV10 can choose the wrong magnetic order, or give one to a crystal that really has none."], "structure": {"origin_choice": 2, "cell": {"a": 5.688, "b": 13.978, "c": 23.997}, "sites": [["Rb", "16g", 0.125, 0.125, 0.3027], ["Ni", "8a", 0.125, 0.125, 0.125], ["Ta", "8b", 0.125, 0.125, 0.625], ["Se", "32h", 0.1217, 0.2738, 0.43]], "relaxed_in": "r²SCAN+rVV10", "starting_structure": "a calculated one from the Alexandria database"}, "values": {"mean_charges_e": {"Rb": 0.82, "Ni": 0.33, "Ta": 1.73, "Se": -0.93}, "mean_basin_volumes_Å3": {"Rb": 28.9, "Ni": 14.5, "Ta": 16.1, "Se": 37.5}}, "ground_state": {"method": "r²SCAN+rVV10", "program": "our DFT code", "energy_above_hull_meV_per_atom": 17, "magnetic_order": "antiferromagnetic"}, "run_times": {"this_property": ["Our DFT code, r²SCAN+rVV10 single point with Bader charges (16 atoms, 80 k-points, spin-polarised): 2.9 min on 16 vCPUs (Intel Xeon)."]}}